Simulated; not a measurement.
{"formula": "GeH3SBr3", "space_group": "Pc", "property": "band gap", "method": {"name": "HSE06, without phonons or spin–orbit coupling, but for the values that name the coupling", "program": "dft", "known_error": ""}, "notes": ["If this is a halide perovskite, its gap with the coupling is far too narrow: in our tests by 0.5 eV with germanium, and in static cubic cells by 1.1 to 2.1 with tin and 1.5 with lead.", "Coordinates of k are in the reciprocal axes of the conventional cell."], "caution": "The crystal's structure or ground state is in some doubt; see the notes after the results.", "values": {"band_gap_eV": 1.9, "gap_type": "direct", "valence_top_at": "zone-boundary point k = (0.5, 0, 0)", "conduction_bottom_at": "zone-boundary point k = (0.5, 0, 0)", "least_direct_gap_eV": 1.9, "band_gap_with_spin_orbit_eV": 1.86}, "structure": {"cell": {"a": 5.643, "b": 7.684, "c": 8.108, "beta": 90.99}, "sites": [["Ge", "2a", 0, 0.2276, 0], ["H", "2a", 0.3367, 0.3926, 0.5753], ["H", "2a", 0.5252, 0.2266, 0.7116], ["H", "2a", 0.6901, 0.3948, 0.5685], ["S", "2a", 0.5133, 0.2752, 0.5453], ["Br", "2a", 0.0212, 0.0479, 0.6617], ["Br", "2a", 0.0189, 0.4474, 0.2396], ["Br", "2a", 0.5434, 0.2304, 0.9815]], "relaxed_in": "r²SCAN+rVV10", "starting_structure": "a calculated one from the Alexandria database"}, "ground_state": {"method": "r²SCAN+rVV10", "program": "dft", "energy_above_hull_meV_per_atom": 18, "band_gap_eV": 1.53, "magnetic_order": "none"}, "notes_on_the_results": {"notes": ["The gap with spin–orbit coupling is HSE06's, less the 0.04 eV that the coupling takes from the gap in r²SCAN on this structure.", "The remaining notes are on the crystal's structure and ground state.", "The crystal's relaxation moved far from the starting structure."]}, "run_times": {"this_property": ["HSE06 single point with band energies (16 atoms, 36 k-points, bands at 4 k-points): 20 s on 16 vCPUs (AMD EPYC).", "r²SCAN single point (16 atoms, 24 k-points): 8 s on 4 vCPUs (Intel Xeon).", "r²SCAN single point (16 atoms, 112 k-points): 9 s on 16 vCPUs (Intel Xeon).", "r²SCAN single point with band energies (16 atoms, 24 k-points, bands at 77 k-points): 15 s on 16 vCPUs (Intel Xeon).", "r²SCAN single point with band energies (16 atoms, 24 k-points, bands at 5 k-points): 11 s on 4 vCPUs (Intel Xeon).", "r²SCAN+SOC single point with band energies (16 atoms, 24 k-points, with a search for the band edges over many further k-points): 71 s on 16 vCPUs (Intel Xeon).", "Together these used 32 vCPU-minutes.", "Of these, the runs added for a study of the band edges with spin–orbit coupling (methods run: r²SCAN, r²SCAN+SOC) used 27 vCPU-minutes.", "A calculation may also rest on runs that weren't added for it."]}}